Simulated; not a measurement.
{"series": "Al0.67Sc0.33N with 3n Be on cation sites and n anion vacancies, in a cell of 48 formula units, stress-free", "what_changes": "the number n", "about": "These values are gathered from the members' own records, and the series may have further members that aren't given here. A pair of members is compared in the methods that have both. The methods disagree on it if two put it in opposite orders, each by more than any stated margin, and it's otherwise too close to tell if one is within that margin. Signs are counted likewise. A percentage is null where the mean size is within the margin. Agreement between methods doesn't show that they're right.", "quantities": [{"quantity": "the rock salt phase's energy over the wurtzite phase's, in meV per formula unit", "methods_and_checks": ["DFT, from structures that the learned potential PET-MAD proposed. Each semilocal functional has its own relaxations, and any other method is a single point on those of r²SCAN+rVV10. Rock salt's cations are always quasi-random. The nearest checks against measurements follow, for r²SCAN+rVV10. The dopant's share past which rock salt is lower than wurtzite, against where it first appears in films: 33% off on 4 values (mark 25%). This missed our marks. It's 49% against 35 to 40% in AlScN, 37% against 58% in ZnMgO, and 19% against 30% in AlCrN."], "members": [{"member": "n = 0 (Al32Sc16N48)", "r²SCAN+rVV10": 101.9, "r²SCAN": 147.4, "PBEsol": 26.4, "LDA": 3.3, "HSE06": 109.0}, {"member": "n = 1 (Al29Sc16Be3N47)", "r²SCAN+rVV10": 110.2, "r²SCAN": 152.6, "PBEsol": 38.0, "LDA": 15.4, "HSE06": 119.4}, {"member": "n = 2 (Al26Sc16Be6N46)", "r²SCAN+rVV10": 81.8, "r²SCAN": 118.1, "PBEsol": 21.1, "LDA": 1.0, "HSE06": 90.9}, {"member": "n = 3 (Al23Sc16Be9N45)", "r²SCAN+rVV10": 75.1, "r²SCAN": 109.5, "PBEsol": 18.1, "LDA": 0.2, "HSE06": 86.1}], "agreement": {"margin": 2.0, "all methods": {"on_each_member's_sign": {"agree": 2, "disagree": 0, "too_close_to_tell": 2}, "on_each_pair's_order": {"agree": 5, "disagree": 0, "too_close_to_tell": 1}}, "r²SCAN against r²SCAN+rVV10": {"on_each_member's_sign": {"agree": 4, "disagree": 0}, "on_each_pair's_order": {"agree": 6, "disagree": 0}, "mean_difference": 39.6, "mean_absolute_difference_as_percent_of_the_mean_size": 43.0, "mean_absolute_difference_in_changes_between_members_as_percent_of_their_mean_size": 31.4}, "PBEsol against r²SCAN+rVV10": {"on_each_member's_sign": {"agree": 4, "disagree": 0}, "on_each_pair's_order": {"agree": 6, "disagree": 0}, "mean_difference": -66.3, "mean_absolute_difference_as_percent_of_the_mean_size": 71.9, "mean_absolute_difference_in_changes_between_members_as_percent_of_their_mean_size": 53.4}, "LDA against r²SCAN+rVV10": {"on_each_member's_sign": {"agree": 2, "disagree": 0, "too_close_to_tell": 2}, "on_each_pair's_order": {"agree": 5, "disagree": 0, "too_close_to_tell": 1}, "mean_difference": -87.3, "mean_absolute_difference_as_percent_of_the_mean_size": 94.6, "mean_absolute_difference_in_changes_between_members_as_percent_of_their_mean_size": 67.9}, "HSE06 against r²SCAN+rVV10": {"on_each_member's_sign": {"agree": 4, "disagree": 0}, "on_each_pair's_order": {"agree": 6, "disagree": 0}, "mean_difference": 9.1, "mean_absolute_difference_as_percent_of_the_mean_size": 9.9, "mean_absolute_difference_in_changes_between_members_as_percent_of_their_mean_size": 9.4}}}, {"quantity": "the wurtzite phase's gap, in eV", "methods_and_checks": ["DFT, from structures that the learned potential PET-MAD proposed. Each semilocal functional has its own relaxations, and any other method is a single point on those of r²SCAN+rVV10. The gap counts a defect's level. The nearest checks against measurements follow. The HSE06 gap, against AlScN, AlBN, AlYN and ZnMgO films: 12% off on 13 values (mark 10%); the changes are 39% off; 7 of 8 go the right way. This missed our marks."], "members": [{"member": "n = 0 (Al32Sc16N48)", "r²SCAN+rVV10": 3.7, "r²SCAN": 3.75, "PBEsol": 3.19, "LDA": 3.14, "HSE06": 4.58}, {"member": "n = 1 (Al29Sc16Be3N47)", "r²SCAN+rVV10": 2.46, "r²SCAN": 2.54, "PBEsol": 2.02, "LDA": 2.01, "HSE06": 3.2}, {"member": "n = 2 (Al26Sc16Be6N46)", "r²SCAN+rVV10": 1.78, "r²SCAN": 1.85, "PBEsol": 1.42, "LDA": 1.39, "HSE06": 2.48}, {"member": "n = 3 (Al23Sc16Be9N45)", "r²SCAN+rVV10": 2.23, "r²SCAN": 2.34, "PBEsol": 1.88, "LDA": 1.83, "HSE06": 3.02}], "agreement": {"margin": 0.03, "all methods": {"on_each_member's_sign": {"agree": 4, "disagree": 0}, "on_each_pair's_order": {"agree": 6, "disagree": 0}}, "r²SCAN against r²SCAN+rVV10": {"on_each_member's_sign": {"agree": 4, "disagree": 0}, "on_each_pair's_order": {"agree": 6, "disagree": 0}, "mean_difference": 0.0775, "mean_absolute_difference_as_percent_of_the_mean_size": 3.0, "mean_absolute_difference_in_changes_between_members_as_percent_of_their_mean_size": 3.2}, "PBEsol against r²SCAN+rVV10": {"on_each_member's_sign": {"agree": 4, "disagree": 0}, "on_each_pair's_order": {"agree": 6, "disagree": 0}, "mean_difference": -0.415, "mean_absolute_difference_as_percent_of_the_mean_size": 16.3, "mean_absolute_difference_in_changes_between_members_as_percent_of_their_mean_size": 9.3}, "LDA against r²SCAN+rVV10": {"on_each_member's_sign": {"agree": 4, "disagree": 0}, "on_each_pair's_order": {"agree": 6, "disagree": 0}, "mean_difference": -0.45, "mean_absolute_difference_as_percent_of_the_mean_size": 17.7, "mean_absolute_difference_in_changes_between_members_as_percent_of_their_mean_size": 9.3}, "HSE06 against r²SCAN+rVV10": {"on_each_member's_sign": {"agree": 4, "disagree": 0}, "on_each_pair's_order": {"agree": 6, "disagree": 0}, "mean_difference": 0.778, "mean_absolute_difference_as_percent_of_the_mean_size": 30.6, "mean_absolute_difference_in_changes_between_members_as_percent_of_their_mean_size": 9.8}}}, {"quantity": "the barrier to uniform reversal by the layered hexagonal structure, in meV per formula unit", "methods_and_checks": ["DFT, from structures that the learned potential PET-MAD proposed. Each semilocal functional has its own relaxations, and any other method is a single point on those of r²SCAN+rVV10. A barrier is its top over the starting state, so it leaves out the larger climb from any lower structure on the way. Barriers have no measured values. The nearest checks against measurements follow, for r²SCAN+rVV10. The steepest slope of a uniform reversal's energy against its polarisation, in stress-free cells, against alloy films' coercive fields: 4.0 times as large on 9 values (mark 50%). This missed our marks. In clamped AlScN it's 6 times. Films switch by nuclei and moving walls. That slope's relative changes, against those of coercive fields: the changes are 39% off; 12 of 14 go the right way. This met our marks."], "members": [{"member": "n = 0 (Al32Sc16N48)", "r²SCAN+rVV10": 81.8, "r²SCAN": 91.2, "PBEsol": 52.7, "LDA": 46.0, "HSE06": 80.3}, {"member": "n = 1 (Al29Sc16Be3N47)", "note": "Its own record lists a doubt. In r²SCAN, the reversed state of the route by the layered hexagonal structure had 1 of its 24 columns turn back.", "r²SCAN+rVV10": 101.0, "PBEsol": 66.9, "LDA": 60.0, "HSE06": 101.4}, {"member": "n = 2 (Al26Sc16Be6N46)", "r²SCAN+rVV10": 116.6, "r²SCAN": 124.8, "PBEsol": 84.5, "LDA": 80.1, "HSE06": 118.6}, {"member": "n = 3 (Al23Sc16Be9N45)", "note": "No value, as the reversed state had 1 of its 24 columns turn back."}], "agreement": {"margin": 2.0, "all methods": {"on_each_member's_sign": {"agree": 3, "disagree": 0}, "on_each_pair's_order": {"agree": 3, "disagree": 0}}, "PBEsol against r²SCAN+rVV10": {"on_each_member's_sign": {"agree": 3, "disagree": 0}, "on_each_pair's_order": {"agree": 3, "disagree": 0}, "mean_difference": -31.8, "mean_absolute_difference_as_percent_of_the_mean_size": 31.8, "mean_absolute_difference_in_changes_between_members_as_percent_of_their_mean_size": 14.4}, "LDA against r²SCAN+rVV10": {"on_each_member's_sign": {"agree": 3, "disagree": 0}, "on_each_pair's_order": {"agree": 3, "disagree": 0}, "mean_difference": -37.8, "mean_absolute_difference_as_percent_of_the_mean_size": 37.8, "mean_absolute_difference_in_changes_between_members_as_percent_of_their_mean_size": 14.9}, "HSE06 against r²SCAN+rVV10": {"on_each_member's_sign": {"agree": 3, "disagree": 0}, "on_each_pair's_order": {"agree": 3, "disagree": 0}, "mean_difference": 0.3, "mean_absolute_difference_as_percent_of_the_mean_size": 1.3, "mean_absolute_difference_in_changes_between_members_as_percent_of_their_mean_size": 10.1}, "r²SCAN against r²SCAN+rVV10": {"on_each_member's_sign": {"agree": 2, "disagree": 0}, "on_each_pair's_order": {"agree": 1, "disagree": 0}, "mean_difference": 8.8, "mean_absolute_difference_as_percent_of_the_mean_size": 8.9, "mean_absolute_difference_in_changes_between_members_as_percent_of_their_mean_size": 3.4}}}, {"quantity": "the barrier on the lowest free path found, in meV per formula unit", "methods_and_checks": ["DFT, from structures that the learned potential PET-MAD proposed. Each semilocal functional has its own relaxations, and any other method is a single point on those of r²SCAN+rVV10. A barrier is its top over the starting state, so it leaves out the larger climb from any lower structure on the way. On a free path the rows of atoms needn't reverse in step, so its barrier depends on the cell's size. The main method is r²SCAN+rVV10. The other methods have only the saddle that is highest in the main one. Barriers have no measured values. The nearest checks against measurements follow, for r²SCAN+rVV10. The steepest slope of a uniform reversal's energy against its polarisation, in stress-free cells, against alloy films' coercive fields: 4.0 times as large on 9 values (mark 50%). This missed our marks. In clamped AlScN it's 6 times. Films switch by nuclei and moving walls. That slope's relative changes, against those of coercive fields: the changes are 39% off; 12 of 14 go the right way. This met our marks."], "members": [{"member": "n = 0 (Al32Sc16N48)", "r²SCAN+rVV10": 60.0, "r²SCAN": 58.1, "PBEsol": 56.9, "HSE06": 56.9}, {"member": "n = 1 (Al29Sc16Be3N47)", "r²SCAN+rVV10": 53.7, "r²SCAN": 52.4, "PBEsol": 49.4, "LDA": 49.4, "HSE06": 50.8}, {"member": "n = 2 (Al26Sc16Be6N46)", "r²SCAN+rVV10": 43.9, "r²SCAN": 43.0, "PBEsol": 41.0, "LDA": 41.3, "HSE06": 42.8}, {"member": "n = 3 (Al23Sc16Be9N45)", "note": "No value, for a reason that its own record gives."}]}, {"quantity": "the polarisation that reverses by the layered hexagonal structure, in μC/cm²", "methods_and_checks": ["DFT, from structures that the learned potential PET-MAD proposed. Each semilocal functional has its own relaxations, and any other method is a single point on those of r²SCAN+rVV10. The nearest checks against measurements follow, for r²SCAN+rVV10. The polarisation, against the remanent one of AlScN, AlBN, AlYN, AlGdN, GaScN and ZnMgO films: 7% off on 15 values (mark 10%); the changes are 37% off; 6 of 6 go the right way. This met our marks."], "members": [{"member": "n = 0 (Al32Sc16N48)", "r²SCAN+rVV10": 110.5, "r²SCAN": 111.3, "PBEsol": 108.4, "LDA": 108.6}, {"member": "n = 1 (Al29Sc16Be3N47)", "note": "Its own record lists a doubt. In r²SCAN, the reversed state of the route by the layered hexagonal structure had 1 of its 24 columns turn back.", "r²SCAN+rVV10": 105.9, "PBEsol": 103.3, "LDA": 103.0}, {"member": "n = 2 (Al26Sc16Be6N46)", "r²SCAN+rVV10": 95.2, "r²SCAN": 96.1, "PBEsol": 92.3, "LDA": 91.8}, {"member": "n = 3 (Al23Sc16Be9N45)", "note": "No value, as the reversed state had 1 of its 24 columns turn back."}], "agreement": {"margin": 0.3, "all methods": {"on_each_member's_sign": {"agree": 3, "disagree": 0}, "on_each_pair's_order": {"agree": 3, "disagree": 0}}, "PBEsol against r²SCAN+rVV10": {"on_each_member's_sign": {"agree": 3, "disagree": 0}, "on_each_pair's_order": {"agree": 3, "disagree": 0}, "mean_difference": -2.53, "mean_absolute_difference_as_percent_of_the_mean_size": 2.4, "mean_absolute_difference_in_changes_between_members_as_percent_of_their_mean_size": 5.2}, "LDA against r²SCAN+rVV10": {"on_each_member's_sign": {"agree": 3, "disagree": 0}, "on_each_pair's_order": {"agree": 3, "disagree": 0}, "mean_difference": -2.73, "mean_absolute_difference_as_percent_of_the_mean_size": 2.6, "mean_absolute_difference_in_changes_between_members_as_percent_of_their_mean_size": 9.8}, "r²SCAN against r²SCAN+rVV10": {"on_each_member's_sign": {"agree": 2, "disagree": 0}, "on_each_pair's_order": {"agree": 1, "disagree": 0}, "mean_difference": 0.85, "mean_absolute_difference_as_percent_of_the_mean_size": 0.8, "mean_absolute_difference_in_changes_between_members_as_percent_of_their_mean_size": 0.7}}}]}